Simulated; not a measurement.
{"formula": "C3H4EuN4O3", "space_group": "P2_1/c", "property": "electric field gradients and quadrupole couplings", "method": {"name": "r²SCAN+rVV10", "program": "dft", "known_error": "In our tests on 74 crystals, none a known magnet or with a U, 83 quadrupole couplings lay typically 10% from the measured ones, but small ones can be far off, and in four salts with nearly degenerate d orbitals Fe's Mössbauer splittings were mostly 1.6 to 3 times too large."}, "notes": ["The gradients are for atoms at rest. Vzz is the tensor's principal value of largest size. A coupling is the size of eQVzz/h, for the isotope's tabulated quadrupole moment Q (Stone, IAEA, INDC(NDS)-0833, 2021). A site's number counts its element's sites in the structure's order.", "Spin–orbit coupling is left out, which can move the gradients at and beside Eu. In our tests it moved some heavy elements' by next to nothing, and Bi's in Bi₂Se₃ by over half.", "We haven't compared a gradient at Eu with measurement, so the known error doesn't cover it.", "The gradients are those of the magnetic state, whose order, uneven filling of the orbitals or slight distortion can give a site a gradient or an asymmetry that the structure's symmetry forbids. Where it makes a site's atoms differ, the largest is given. An NQR line leaves out the hyperfine field of that order, which would split it.", "Our tests had no ²H, and no ¹⁴N in a molecule. Where water or a CH₃, NH₃ or NH₄ group turns, a measured coupling is an average, and can be far smaller.", "The remaining notes are on the crystal's structure and ground state.", "r²SCAN can make the volume of a compound of divalent Eu 5% too small.", "r²SCAN puts europium's filled 4f states too high, so the real gap may be much wider than r²SCAN's.", "r²SCAN+rVV10 can choose the wrong magnetic order, or give one to a crystal that really has none."], "caution": "Some of these results are doubtful; see the notes after them.", "structure": {"cell": {"a": 7.723, "b": 6.994, "c": 12.868, "beta": 99.23}, "sites": [["Eu", "4e", 0.0071, 0.223, 0.1957], ["C", "4e", 0.1575, 0.6322, 0.0748], ["C", "4e", 0.1809, 0.13, 0.9605], ["C", "4e", 0.3861, 0.5531, 0.7883], ["O", "4e", 0.1775, 0.7131, 0.9946], ["O", "4e", 0.2212, 0.5339, 0.7705], ["O", "4e", 0.2144, 0.1601, 0.0542], ["N", "4e", 0.1401, 0.5518, 0.1538], ["N", "4e", 0.1489, 0.0998, 0.8687], ["N", "4e", 0.4691, 0.5903, 0.8862], ["N", "4e", 0.4815, 0.538, 0.7105], ["H", "4e", 0.3924, 0.6257, 0.94], ["H", "4e", 0.3859, 0.0301, 0.7747], ["H", "4e", 0.4045, 0.1338, 0.6016], ["H", "4e", 0.417, 0.005, 0.1399]], "relaxed_in": "r²SCAN+rVV10", "starting_structure": "a calculated one from the Open Quantum Materials Database"}, "values": {"sites": {"Eu": {"Vzz_1e21_V_per_m2": -9.42, "asymmetry": 0.82, "isotope": "151Eu", "quadrupole_coupling_size_MHz": 206, "highest_NQR_line_MHz": 56.0}, "C1": {"Vzz_1e21_V_per_m2": -3.13, "asymmetry": 0.07}, "C2": {"Vzz_1e21_V_per_m2": -3.05, "asymmetry": 0.08}, "C3": {"Vzz_1e21_V_per_m2": 2.92, "asymmetry": 0.07}, "O1": {"Vzz_1e21_V_per_m2": 10.7, "asymmetry": 0.07, "isotope": "17O", "quadrupole_coupling_size_MHz": 6.64, "highest_NQR_line_MHz": 1.99}, "O2": {"Vzz_1e21_V_per_m2": 12.9, "asymmetry": 0.93, "isotope": "17O", "quadrupole_coupling_size_MHz": 8.01, "highest_NQR_line_MHz": 2.14}, "O3": {"Vzz_1e21_V_per_m2": 11.0, "asymmetry": 0.03, "isotope": "17O", "quadrupole_coupling_size_MHz": 6.83, "highest_NQR_line_MHz": 2.05}, "N1": {"Vzz_1e21_V_per_m2": -0.49, "asymmetry": 0.9, "Vzz_axis": "towards a neighbouring C", "isotope": "14N", "quadrupole_coupling_size_MHz": 0.244, "highest_NQR_line_MHz": 0.237}, "N2": {"Vzz_1e21_V_per_m2": -0.72, "asymmetry": 0.94, "Vzz_axis": "towards a neighbouring C", "isotope": "14N", "quadrupole_coupling_size_MHz": 0.357, "highest_NQR_line_MHz": 0.351}, "N3": {"Vzz_1e21_V_per_m2": -8.04, "asymmetry": 0.27, "Vzz_axis": "at 82° to the line to its nearest atom, an H", "isotope": "14N", "quadrupole_coupling_size_MHz": 3.97, "highest_NQR_line_MHz": 3.25}, "N4": {"Vzz_1e21_V_per_m2": -8.1, "asymmetry": 0.25, "Vzz_axis": "at 84° to the line to its nearest atom, an H", "isotope": "14N", "quadrupole_coupling_size_MHz": 4.0, "highest_NQR_line_MHz": 3.25}, "H1": {"Vzz_1e21_V_per_m2": 3.47, "asymmetry": 0.17, "isotope": "2H", "quadrupole_coupling_size_MHz": 0.24, "highest_NQR_line_MHz": 0.19}, "H2": {"Vzz_1e21_V_per_m2": 3.47, "asymmetry": 0.18, "isotope": "2H", "quadrupole_coupling_size_MHz": 0.24, "highest_NQR_line_MHz": 0.19}, "H3": {"Vzz_1e21_V_per_m2": 3.52, "asymmetry": 0.18, "isotope": "2H", "quadrupole_coupling_size_MHz": 0.243, "highest_NQR_line_MHz": 0.193}, "H4": {"Vzz_1e21_V_per_m2": 3.6, "asymmetry": 0.17, "isotope": "2H", "quadrupole_coupling_size_MHz": 0.249, "highest_NQR_line_MHz": 0.197}}}, "ground_state": {"method": "r²SCAN+rVV10", "program": "dft", "energy_above_hull_meV_per_atom": 79, "magnetic_order": "ferromagnetic", "kind_of_order_is_decided_in_this_method": false}, "notes_on_the_results": {"notes": ["By Löwdin's projections, N2's p orbital along the axis of Vzz holds 1.37 electrons, and the two across it 1.32 each on average; N3's p orbital along the axis of Vzz holds 1.69 electrons, and the two across it 1.28 each on average; N4's p orbital along the axis of Vzz holds 1.69 electrons, and the two across it 1.28 each on average. These counts move charge from anions to cations, so they compare only between sites with like neighbours, and to about 0.03 electron. In our tests such counts followed large changes of a gradient, but not always those of about 10%.", "Where the asymmetry is near 1, Vzz's sign and axis say little.", "The remaining notes are on the crystal's structure and ground state.", "The magnetic order is undecided, since the lowest states are too close to rank with confidence."]}, "run_times": {"this_property": ["r²SCAN+rVV10 single point with electric field gradients (60 atoms, 64 k-points, spin-polarised): 1.7 min on 16 vCPUs (AMD EPYC).", "r²SCAN+rVV10 single point (60 atoms, 64 k-points, spin-polarised): 2.2 min on 16 vCPUs (AMD EPYC).", "Together these used 63 vCPU-minutes."]}}